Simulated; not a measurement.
{"formula": "C14H16N6NiO4S2", "space_group": "P-1", "property": "orbital make-up of the electronic states", "method": {"name": "r²SCAN+rVV10, with Löwdin's projections of the states", "program": "our DFT code", "known_error": "In our tests on 61 crystals, our DFT code and VASP agreed within 0.05 eV on a centre and 1 point on a share nine times in ten, but another choice of orbitals often changes a share by 10 to 60% of itself, and typically moves a centre by 0.1 eV, or by 0.3 for an early metal's d and 0.7 for a metal's p."}, "notes": ["Our DFT code projects the states on free atoms' orbitals, made orthogonal by Löwdin's method, and our own script averages over energy, so counts and shares are approximate.", "A shell's centre is the mean energy of the middle 80% of its filled states, over all its element's atoms, and its marks are the means around their 10% and 90% points. Its count includes its share of the bonds, so a formally empty shell has one too.", "Energies are from the valence-band top, and states are counted down to −12 eV. A shell may have gaps between its marks, so its centre is a mean and needn't be a level. Weight in a distant band can pull a mark far out, and the centre too.", "The shares of the highest filled and the lowest empty state are means over any states that are degenerate with them. Those within 0.3 eV can differ, since a flatter band nearby can outweigh that state.", "The rest of the states lies in shells that aren't named, such as most elements' outer s, or in no orbital, as between the atoms. Most metals' empty p shells aren't projected on, so their neighbours' counts and shares take in part of that weight.", "The remaining notes are on the crystal's structure and ground state.", "Without a U, the gap in r²SCAN+rVV10 of a compound with moments on an open d shell can be several times too narrow.", "r²SCAN+rVV10 can choose the wrong magnetic order, or give one to a crystal that really has none."], "caution": "Some of these results are doubtful; see the notes after them.", "values": {"filled_shells": {"Ni 3d": {"electrons_per_atom": 8.2, "centre_eV": -1.46, "lower_mark_eV": -4.7, "upper_mark_eV": -0.2}, "C 2p": {"electrons_per_atom": 2.5, "centre_eV": -5.35, "lower_mark_eV": -9.6, "upper_mark_eV": -2.1}, "O 2p": {"electrons_per_atom": 4.9, "centre_eV": -4.23, "lower_mark_eV": -8.2, "upper_mark_eV": -1.4}, "N 2p": {"electrons_per_atom": 3.7, "centre_eV": -4.69, "lower_mark_eV": -9.0, "upper_mark_eV": -1.1}, "H 1s": {"electrons_per_atom": 0.5, "centre_eV": -6.99, "lower_mark_eV": -10.0, "upper_mark_eV": -3.8}, "S 3p": {"electrons_per_atom": 4.3, "centre_eV": -2.02, "lower_mark_eV": -5.9, "upper_mark_eV": -0.3}}, "shares_within_0.3_eV_of_the_valence_band_top_percent": {"Ni 3d": 43, "S 3p": 27, "N 2p": 19, "C 2p": 4, "O 2p": 2, "H 1s": 1, "the rest": 4}, "shares_within_0.3_eV_of_the_conduction_band_bottom_percent": {"C 2p": 73, "N 2p": 17, "O 2p": 5, "Ni 3d": 1, "the rest": 4}, "shares_of_the_highest_filled_state_percent": {"Ni 3d": 33, "N 2p": 28, "S 3p": 18, "C 2p": 7, "O 2p": 2, "H 1s": 2, "the rest": 10}, "shares_of_the_lowest_empty_state_percent": {"C 2p": 73, "N 2p": 17, "O 2p": 4, "H 1s": 1, "the rest": 4}, "other_spins_edge_below_the_valence_band_top_eV": 0.07, "other_spins_edge_above_the_conduction_band_bottom_eV": 0.0, "top_and_bottom_have_opposite_spins": false}, "structure": {"cell": {"a": 7.439, "b": 7.864, "c": 8.833, "alpha": 73.93, "beta": 70.65, "gamma": 66.05}, "sites": [["Ni", "1a", 0, 0, 0], ["C", "2i", 0.0041, 0.2522, 0.3757], ["C", "2i", 0.0454, 0.1784, 0.2369], ["C", "2i", 0.1533, 0.3156, 0.4021], ["C", "2i", 0.1753, 0.7444, 0.5059], ["C", "2i", 0.2552, 0.8785, 0.676], ["C", "2i", 0.3084, 0.8082, 0.5332], ["C", "2i", 0.4268, 0.7692, 0.0693], ["O", "2i", 0.044, 0.2477, 0.8635], ["O", "2i", 0.168, 0.3039, 0.5406], ["N", "2i", 0.0803, 0.8873, 0.7882], ["N", "2i", 0.274, 0.3795, 0.269], ["N", "2i", 0.2907, 0.8838, 0.0185], ["H", "2i", 0.0678, 0.2599, 0.7453], ["H", "2i", 0.187, 0.165, 0.1444], ["H", "2i", 0.1616, 0.2655, 0.874], ["H", "2i", 0.2092, 0.6918, 0.3948], ["H", "2i", 0.248, 0.4123, 0.157], ["H", "2i", 0.354, 0.9299, 0.7033], ["H", "2i", 0.3804, 0.4219, 0.2796], ["H", "2i", 0.4526, 0.8019, 0.4463], ["S", "2i", 0.3854, 0.3941, 0.8605]], "relaxed_in": "r²SCAN+rVV10", "starting_structure": "a measured one from the Crystallography Open Database"}, "ground_state": {"method": "r²SCAN+rVV10", "program": "our DFT code", "energy_above_hull_meV_per_atom": 182, "magnetic_order": "ferromagnetic", "kind_of_order_is_decided_in_this_method": false}, "notes_on_the_results": {"notes": ["What a shell has below the lowest energy that is counted, as in the 2s bands of N, O and F, is left out, so its count can be short. That limit may run through a band here, so the marks and centres of H 1s may depend on it.", "The remaining notes are on the crystal's structure and ground state.", "Its volume ends 8% smaller than in the measured structure from which it began. The calculation leaves out thermal and zero-point expansion.", "The magnetic order is undecided, since the lowest states are too close to rank with confidence. The spins lie 7.4 Å or more apart and hardly couple, so they would be paramagnetic at all but the lowest temperatures."]}, "run_times": {"this_property": ["Our DFT code, r²SCAN+rVV10 single point with density of states (43 atoms, 48 k-points, 504-point k-mesh for the density of states, spin-polarised): 3.7 min on 16 vCPUs (AMD EPYC)."]}}